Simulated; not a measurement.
{"formula": "FeCl4", "space_group": "Cmmm", "property": "Bader charges", "method": {"name": "r²SCAN+U+rVV10 (U = 2.5 eV on Fe), with Bader's analysis of the density", "program": "our DFT code", "known_error": "In our tests on over 100 crystals, our DFT code's and VASP's mean charges of an element differed by 0.01 e in the median, and by about 0.3 e at most, in perchlorates, where our DFT code's match a calculation with all the electrons."}, "notes": ["Sites are numbered by element in the order of the structure's list, and are given only where an element's atoms differ by 0.05 e or more.", "A Bader charge is not an oxidation state: in a salt it's usually smaller, and in an alloy it also counts how the atoms share the space.", "Our own script averages the atoms' charges, and gives any maximum of the density on a bond between two like atoms of a non-metal or metalloid to those atoms.", "Electrons between the atoms, as in an electride, count as an atom's unless the density has a maximum there.", "The remaining notes are on the crystal's structure and ground state.", "r²SCAN+U+rVV10 can choose the wrong magnetic order, or give one to a crystal that really has none."], "caution": "The crystal's structure or ground state is in some doubt; see the notes after the results.", "values": {"mean_charges_e": {"Fe": 1.64, "Cl": -0.41}, "charges_of_unlike_sites_e": {"Cl1": -0.33, "Cl2": -0.49}, "mean_basin_volumes_Å3": {"Fe": 8.9, "Cl": 26.1}}, "structure": {"cell": {"a": 7.284, "b": 9.061, "c": 3.433}, "sites": [["Fe", "2d", 0, 0, 0.5], ["Cl", "4h", 0.3134, 0, 0.5], ["Cl", "4i", 0, 0.1832, 0]], "relaxed_in": "r²SCAN+U+rVV10 (U = 2.5 eV on Fe)", "starting_structure": "a calculated one from the Materials Project"}, "ground_state": {"method": "r²SCAN+U+rVV10", "program": "our DFT code", "energy_above_hull_meV_per_atom": 178, "magnetic_order": "antiferromagnetic", "kind_of_order_is_decided_in_this_method": false}, "notes_on_the_results": {"notes": ["The remaining notes are on the crystal's structure and ground state.", "The magnetic order is undecided, since the lowest states are too close to rank with confidence.", "The crystal comes out as a metal with its U, which suits insulators: a U favours moments, and an order of charges or orbitals that would open a gap can be missed."]}, "run_times": {"this_property": ["Our DFT code, r²SCAN+U+rVV10 single point with Bader charges (10 atoms, 384 k-points, spin-polarised): 45 s on 16 vCPUs (Intel Xeon)."]}}